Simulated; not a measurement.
{"formula": "TlAg2AlSe4", "space_group": "I-4", "property": "orbital make-up of the electronic states", "method": {"name": "r²SCAN+rVV10, with Löwdin's projections of the states", "program": "our DFT code", "known_error": "In our tests on 61 crystals, our DFT code and VASP agreed within 0.05 eV on a centre and 1 point on a share nine times in ten, but another choice of orbitals often changes a share by 10 to 60% of itself, and typically moves a centre by 0.1 eV, or by 0.3 for an early metal's d and 0.7 for a metal's p."}, "notes": ["Our DFT code projects the states on free atoms' orbitals, made orthogonal by Löwdin's method, and our own script averages over energy, so counts and shares are approximate.", "A shell's centre is the mean energy of the middle 80% of its filled states, over all its element's atoms, and its marks are the means around their 10% and 90% points. Its count includes its share of the bonds, so a formally empty shell has one too.", "The shares of the highest filled and the lowest empty state are means over any states that are degenerate with them. Those within 0.3 eV can differ, since a flatter band nearby can outweigh that state.", "These states are calculated without spin–orbit coupling, which would split Se 4p and Tl 6p.", "The remaining notes are on the crystal's structure and ground state.", "r²SCAN+rVV10 puts Cu's and Ag's filled d levels too high, so such a compound's gap is typically 0.6 to 1.1 eV too narrow, and can close."], "caution": "Some of these results are doubtful; see the notes after them.", "values": {"filled_shells": {"Tl 6s": {"electrons_per_atom": 1.3, "centre_eV": -6.5, "lower_mark_eV": -10.7, "upper_mark_eV": -3.6}, "Tl 6p": {"electrons_per_atom": 1.5, "centre_eV": null, "lower_mark_eV": null, "upper_mark_eV": -1.3}, "Ag 4d": {"electrons_per_atom": 9.9, "centre_eV": -3.13, "lower_mark_eV": -4.1, "upper_mark_eV": -1.3}, "Al 3p": {"electrons_per_atom": 1.7, "centre_eV": null, "lower_mark_eV": null, "upper_mark_eV": -1.6}, "Se 4p": {"electrons_per_atom": 4.7, "centre_eV": -2.72, "lower_mark_eV": -5.2, "upper_mark_eV": -0.6}}, "shares_within_0.3_eV_of_the_valence_band_top_percent": {"Se 4p": 69, "Ag 4d": 25, "Tl 6p": 1, "Al 3p": 1, "the rest": 3}, "shares_within_0.3_eV_of_the_conduction_band_bottom_percent": {"Se 4p": 34, "Tl 6s": 18, "Ag 4d": 3, "the rest": 43}, "shares_of_the_highest_filled_state_percent": {"Se 4p": 70, "Ag 4d": 24, "Al 3p": 2, "Tl 6p": 1, "the rest": 3}, "shares_of_the_lowest_empty_state_percent": {"Se 4p": 23, "Tl 6s": 20, "Ag 4d": 1, "the rest": 55}}, "structure": {"cell": {"a": 6.06, "c": 11.517}, "sites": [["Tl", "2a", 0, 0, 0], ["Ag", "2b", 0, 0, 0.5], ["Ag", "2c", 0, 0.5, 0.25], ["Al", "2d", 0, 0.5, 0.75], ["Se", "8g", 0.2288, 0.2638, 0.6348]], "relaxed_in": "r²SCAN+rVV10", "starting_structure": "a calculated one, made by putting other elements into a structure from the Materials Project or the Crystallography Open Database and relaxing it with the learned potential PET-OMat"}, "ground_state": {"method": "r²SCAN+rVV10", "program": "our DFT code", "energy_above_hull_meV_per_atom": 33, "magnetic_order": "none"}, "notes_on_the_results": {"notes": ["Part of Tl 6p lies far down, among the s bands, which pull its lower mark down to −13.3 eV, and can pull its centre too, which comes out at −4.95 eV, so neither is given as a value.", "Part of Al 3p lies far down, among the s bands, which pull its lower mark down to −13.2 eV, and can pull its centre too, which comes out at −6.11 eV, so neither is given as a value.", "Energies are from the valence-band top, and states are counted down to −12 eV, or −17 for Tl 6s, Tl 6p, Al 3p and Se 4p. A shell may have gaps between its marks, so its centre is a mean and needn't be a level. Weight in a distant band can pull a mark far out, and the centre too.", "At the conduction-band bottom the band is so light that few k-points lie near it, so the shares within 0.3 eV of it may be off by 10 points.", "The rest of the states lies in shells that aren't named, such as most elements' outer s, or in no orbital, as between the atoms. At the conduction-band bottom it is so large that the named shells are a poor description. Most metals' empty p shells aren't projected on, so their neighbours' counts and shares take in part of that weight."]}, "run_times": {"this_property": ["Our DFT code, r²SCAN+rVV10 single point with density of states (8 atoms, 6×6×6 k-mesh, 11×11×11 k-mesh for the density of states): 31 s on 16 vCPUs (Intel Xeon)."]}}